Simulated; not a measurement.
{"material": "amorphous SiO₂/largely crystalline HfO₂ with an oxide layer of 75% Ca and 25% Mg", "family": "dipole layers between amorphous silica and largely crystalline hafnia", "design": {"dopant": "Ca", "codopant": "Mg", "share": 25}, "added_cations_1e14_per_cm2": {"Ca": 5.44, "Mg": 1.81}, "method": "Learned potentials made this structure. NEP89 quenched the two films, and PET-MAD relaxed them, and then, with every mass set to 25 u, melted the middle of the stack at 5000 K, held it at 3200 K for 4.5 ps, cooled it to 1400 K in 9 ps and then to 100 K, and relaxed it. r²SCAN at 500 eV (PAW, Γ point, dipole correction) then relaxed it for up to 12 steps, towards 0.12 eV/Å. Atoms tagged 0 stayed where the potentials put them, and those tagged 2 moved as one body. The undoped stacks' and crystalline oxides' values were calculated beforehand in the DFT code, with the same PAW files. A threshold shift is the vacuum step of a blank, which is the same stack with a layer of HfO₂, less this stack's.", "check_against_measurements": "This method missed its check: for six elements, differences between mean shifts were 0.32 V off, where 0.25 was allowed and predicting no change gives 0.44. That supports a large change's direction, and not its size. The other quantities are unchecked. No measured shift was compared for Ca.", "limits": "There is no silicon channel, gate metal or fixed charge, and the layer was put at the interface by hand. The potentials have no explicit long-range electrostatics. PET-MAD's energies favour large dipoles more than r²SCAN's do, so it probably exaggerates differences between layers. The slab's free faces can set its gap. The melt's height is fixed by an assumed volume for each oxide, which the added thickness mostly repeats.", "note": "This is one small glass. Its step scatters from glass to glass by 0.6 to 1.2 V, depending on the layer, so only the mean of many is a prediction. A state's shares are as the DFT code divides it among the atoms, and another division would give other shares.", "zero_of_the_shifts": "The blank only adds HfO₂ to HfO₂, which should shift nothing, yet its vacuum step lies 0.26 ± 0.05 V from that of the stack with no layer, for an unknown cause. So the zero of these shifts is unsure by about that much, and those from the blank were mostly more negative than the measured ones.", "threshold_shift_of_all_cells_V": {"mean": -0.756, "standard_error": 0.079, "cells": 127, "mean_from_the_stack_with_no_layer": -0.495}, "r2SCAN": {"vacuum_step_hafnia_less_silica_eV": 0.661, "slab_gap_eV": 3.388, "highest_filled_state_shares": {"O": 0.96, "Si": 0.0, "Hf": 0.04, "Ca": 0.0, "Mg": 0.0}, "lowest_empty_state_shares": {"O": 0.65, "Si": 0.23, "Hf": 0.0, "Ca": 0.12, "Mg": 0.0}, "threshold_shift_V": -2.186, "largest_force_left_eV_per_angstrom": 0.078, "dopants": {"Ca": {"effective_coordination_number": 4.43, "oxygen_bond_angstrom": 2.353, "share_of_its_oxygens_on_Si": 0.68, "share_of_its_oxygens_on_Hf": 0.41}, "Mg": {"effective_coordination_number": 4.62, "oxygen_bond_angstrom": 2.05, "share_of_its_oxygens_on_Si": 0.4, "share_of_its_oxygens_on_Hf": 0.7}}, "Si_O_Si_bridges": 43, "oxygens_on_one_Si": 10, "O_O_bonds": 0}, "structure_from_the_learned_potentials": {"cell_angstrom": [10.5, 10.5, 29.0], "elements": "O Si Si O O O Si O O O O Si O Si Si O Si Si O O O Si Si O O O O O O O O O Si O O O Si Si O O O Si O O O O Si O Si O Si O O O O Si O O Si Si O O Si Si O O Si O Si O O O Hf O O Hf O O Hf O O O Hf Hf Hf O O Hf O O Hf O O Hf O O O Hf O O O O O O Hf Hf O O O O O O O O O O O Hf Hf O O O O O O Hf Hf O O Hf O O Hf Hf Hf O O O O Hf O Hf Hf Hf O Ca Ca O O Mg O Ca Ca Ca Ca Mg O O O O", "tags": "1101111001111010111110111011011110010100000000110000011001111100100100001221221122211221221112221111111221112112122212211121221222112222211112211111111111111111", "positions_angstrom": [[1.419, 2.49, 9.901], [1.799, 7.991, 9.569], [0.545, 3.571, 9.094], [0.846, 2.098, 12.539], [10.142, 4.44, 10.173], [0.033, 4.262, 13.737], [5.77, 2.28, 12.439], [4.433, 6.752, 5.507], [5.133, 9.379, 6.003], [6.88, 1.105, 13.02], [4.868, 5.495, 9.761], [8.654, 4.283, 10.909], [7.137, 0.978, 15.686], [8.955, 9.348, 7.143], [3.646, 9.878, 11.279], [5.259, 4.156, 5.563], [9.518, 7.646, 11.06], [7.959, 0.92, 14.313], [9.747, 7.23, 12.565], [5.608, 1.984, 10.763], [5.994, 6.651, 13.099], [8.358, 6.497, 8.397], [10.259, 9.643, 14.596], [8.96, 2.966, 11.82], [6.252, 3.809, 12.852], [4.256, 7.725, 7.944], [8.887, 6.67, 9.911], [8.097, 5.381, 11.96], [6.817, 6.023, 8.321], [2.554, 0.608, 11.263], [8.659, 9.046, 10.81], [8.667, 9.935, 14.073], [5.931, 0.694, 9.749], [9.848, 2.943, 8.119], [9.446, 10.3, 8.357], [2.94, 8.74, 10.401], [4.066, 5.213, 5.941], [1.122, 1.406, 11.085], [5.896, 3.523, 7.973], [5.955, 1.586, 6.048], [10.474, 4.151, 5.83], [6.244, 3.152, 6.427], [1.408, 8.662, 8.18], [2.59, 8.597, 5.94], [10.284, 9.016, 6.218], [8.441, 7.936, 7.717], [6.971, 5.318, 13.162], [10.301, 0.568, 10.65], [6.064, 0.06, 6.661], [7.864, 3.404, 6.241], [1.165, 8.214, 6.647], [2.559, 4.74, 5.493], [1.379, 4.453, 7.996], [7.544, 0.6, 9.865], [0.864, 9.832, 13.425], [1.242, 4.994, 6.445], [0.971, 6.608, 6.476], [2.433, 6.507, 9.443], [9.977, 2.907, 13.105], [9.012, 10.406, 9.921], [5.162, 10.02, 10.63], [7.37, 4.099, 9.915], [9.262, 3.897, 6.905], [3.867, 6.323, 8.734], [10.445, 8.048, 15.031], [5.434, 0.229, 8.161], [4.122, 8.143, 6.346], [0.556, 7.968, 10.57], [6.134, 4.733, 9.034], [9.126, 5.378, 7.547], [7.634, 10.082, 6.504], [3.843, 5.244, 7.54], [3.504, 10.099, 17.172], [5.516, 7.621, 21.69], [5.514, 10.344, 21.497], [0.097, 0.095, 17.899], [9.015, 7.621, 21.689], [7.267, 5.135, 23.451], [10.391, 5.543, 18.184], [7.278, 1.861, 19.802], [9.018, 10.344, 21.497], [0.264, 2.694, 23.501], [9.015, 3.842, 23.078], [9.166, 2.785, 19.407], [7.182, 0.433, 17.888], [3.764, 5.135, 23.452], [9.013, 2.37, 21.689], [1.623, 7.471, 16.084], [3.764, 7.943, 23.504], [7.265, 2.693, 23.507], [8.815, 8.346, 19.387], [0.316, 6.662, 19.847], [0.129, 0.101, 15.834], [9.016, 9.091, 23.08], [0.266, 7.943, 23.503], [0.266, 10.386, 23.454], [5.496, 6.978, 17.693], [2.056, 2.374, 19.398], [5.838, 4.555, 18.63], [2.4, 6.527, 14.452], [0.372, 5.668, 16.185], [8.816, 9.592, 17.713], [0.197, 9.207, 19.515], [0.264, 5.136, 23.452], [2.016, 3.841, 23.078], [4.088, 5.492, 18.149], [3.451, 3.783, 18.983], [7.11, 9.533, 19.47], [7.265, 10.384, 23.454], [3.578, 9.212, 19.15], [3.84, 1.507, 19.939], [9.017, 5.095, 21.494], [8.678, 4.448, 18.457], [2.016, 10.344, 21.497], [5.516, 5.095, 21.495], [5.516, 2.37, 21.691], [7.18, 7.021, 19.891], [5.516, 3.842, 23.078], [7.265, 6.506, 21.978], [3.802, 6.79, 19.839], [1.558, 9.028, 17.49], [0.219, 1.422, 19.871], [2.016, 2.37, 21.689], [9.055, 1.592, 17.859], [3.765, 2.694, 23.504], [3.765, 1.255, 21.98], [5.373, 2.811, 19.452], [7.266, 7.943, 23.505], [2.014, 5.095, 21.495], [2.015, 9.091, 23.079], [5.694, 1.888, 17.771], [3.636, 1.007, 15.81], [0.264, 6.505, 21.977], [5.516, 9.092, 23.08], [0.264, 1.255, 21.978], [2.015, 7.622, 21.687], [3.765, 10.385, 23.455], [5.5, 9.714, 17.561], [3.402, 8.536, 15.851], [1.933, 8.038, 19.392], [2.088, 6.526, 17.893], [7.264, 1.256, 21.98], [3.765, 6.506, 21.977], [5.454, 8.328, 19.236], [8.946, 6.958, 17.95], [1.945, 4.44, 15.09], [1.534, 7.815, 12.829], [3.978, 4.846, 16.208], [1.977, 1.083, 17.916], [9.598, 5.982, 14.439], [4.43, 2.045, 13.27], [5.222, 2.498, 15.67], [6.353, 8.896, 12.574], [2.745, 0.603, 13.883], [4.728, 6.774, 15.163], [7.266, 5.84, 18.317], [9.155, 2.012, 14.176], [3.94, 9.359, 12.759], [7.722, 5.362, 14.575], [0.584, 3.76, 18.924]]}, "structure_after_r2SCAN": {"cell_angstrom": [10.5, 10.5, 29.0], "elements": "O Si Si O O O Si O O O O Si O Si Si O Si Si O O O Si Si O O O O O O O O O Si O O O Si Si O O O Si O O O O Si O Si O Si O O O O Si O O Si Si O O Si Si O O Si O Si O O O Hf O O Hf O O Hf O O O Hf Hf Hf O O Hf O O Hf O O Hf O O O Hf O O O O O O Hf Hf O O O O O O O O O O O Hf Hf O O O O O O Hf Hf O O Hf O O Hf Hf Hf O O O O Hf O Hf Hf Hf O Ca Ca O O Mg O Ca Ca Ca Ca Mg O O O O", "tags": "1101111001111010111110111011011110010100000000110000011001111100100100001221221122211221221112221111111221112112122212211121221222112222211112211111111111111111", "positions_angstrom": [[1.421, 2.484, 9.883], [1.796, 7.978, 9.56], [0.545, 3.571, 9.094], [0.798, 2.046, 12.507], [10.141, 4.44, 10.166], [-0.13, 4.213, 13.552], [5.636, 2.274, 12.335], [4.433, 6.752, 5.507], [5.133, 9.379, 6.003], [6.77, 1.126, 12.86], [4.868, 5.498, 9.755], [8.642, 4.239, 10.882], [6.925, 0.872, 15.494], [8.955, 9.348, 7.143], [3.642, 9.858, 11.249], [5.259, 4.156, 5.563], [9.493, 7.654, 11.015], [7.802, 0.874, 14.166], [9.679, 7.182, 12.493], [5.516, 2.014, 10.646], [5.926, 6.622, 12.991], [8.358, 6.497, 8.397], [10.071, 9.57, 14.41], [8.91, 2.847, 11.675], [6.098, 3.809, 12.716], [4.256, 7.725, 7.944], [8.866, 6.649, 9.903], [8.06, 5.297, 11.948], [6.817, 6.023, 8.321], [2.521, 0.565, 11.199], [8.64, 9.046, 10.752], [8.472, 9.871, 13.865], [5.912, 0.697, 9.734], [9.848, 2.943, 8.119], [9.446, 10.3, 8.357], [2.962, 8.73, 10.336], [4.066, 5.213, 5.941], [1.108, 1.381, 11.052], [5.896, 3.523, 7.973], [5.955, 1.586, 6.048], [10.474, 4.151, 5.83], [6.244, 3.152, 6.427], [1.408, 8.662, 8.18], [2.59, 8.597, 5.94], [10.284, 9.016, 6.218], [8.441, 7.936, 7.717], [6.859, 5.267, 13.088], [10.28, 0.576, 10.603], [6.064, 0.06, 6.661], [7.864, 3.404, 6.241], [1.165, 8.214, 6.647], [2.559, 4.74, 5.493], [1.379, 4.453, 7.996], [7.525, 0.624, 9.836], [0.676, 9.781, 13.24], [1.242, 4.994, 6.445], [0.971, 6.608, 6.476], [2.425, 6.493, 9.424], [9.872, 2.816, 13.002], [8.984, 10.42, 9.908], [5.162, 10.024, 10.624], [7.381, 4.085, 9.863], [9.262, 3.897, 6.905], [3.867, 6.323, 8.734], [10.251, 7.989, 14.86], [5.434, 0.229, 8.161], [4.122, 8.143, 6.346], [0.537, 7.96, 10.53], [6.134, 4.733, 9.034], [9.126, 5.378, 7.547], [7.634, 10.082, 6.504], [3.843, 5.244, 7.54], [3.243, 10.003, 17.014], [5.2, 7.286, 21.386], [5.199, 10.01, 21.193], [-0.194, -0.087, 17.715], [8.7, 7.286, 21.385], [6.952, 4.8, 23.148], [10.084, 5.333, 17.884], [6.978, 1.625, 19.524], [8.702, 10.009, 21.193], [-0.051, 2.359, 23.198], [8.7, 3.507, 22.774], [8.866, 2.6, 19.144], [6.91, 0.244, 17.689], [3.449, 4.801, 23.148], [8.698, 2.035, 21.385], [1.396, 7.368, 15.912], [3.449, 7.609, 23.2], [6.949, 2.358, 23.203], [8.526, 8.102, 19.12], [0.016, 6.406, 19.546], [-0.101, 0.031, 15.643], [8.701, 8.756, 22.776], [-0.05, 7.608, 23.199], [-0.049, 10.051, 23.15], [5.201, 6.793, 17.381], [1.754, 2.202, 19.159], [5.56, 4.328, 18.332], [2.247, 6.431, 14.286], [0.158, 5.545, 15.927], [8.542, 9.399, 17.477], [-0.1, 8.966, 19.285], [-0.051, 4.801, 23.148], [1.7, 3.506, 22.774], [3.826, 5.281, 17.888], [3.159, 3.563, 18.67], [6.838, 9.3, 19.231], [6.95, 10.049, 23.15], [3.306, 8.98, 18.932], [3.529, 1.28, 19.642], [8.702, 4.76, 21.19], [8.379, 4.243, 18.159], [1.701, 10.009, 21.193], [5.2, 4.76, 21.192], [5.2, 2.035, 21.387], [6.875, 6.765, 19.582], [5.2, 3.507, 22.775], [6.949, 6.171, 21.674], [3.532, 6.532, 19.563], [1.289, 8.871, 17.3], [-0.091, 1.199, 19.582], [1.7, 2.035, 21.385], [8.756, 1.409, 17.612], [3.45, 2.359, 23.201], [3.45, 0.92, 21.676], [5.065, 2.606, 19.215], [6.95, 7.608, 23.202], [1.699, 4.76, 21.191], [1.7, 8.756, 22.775], [5.389, 1.662, 17.559], [3.427, 0.947, 15.688], [-0.051, 6.17, 21.674], [5.201, 8.757, 22.776], [-0.052, 0.92, 21.675], [1.699, 7.287, 21.383], [3.45, 10.05, 23.151], [5.229, 9.518, 17.336], [3.109, 8.525, 15.601], [1.652, 7.828, 19.173], [1.865, 6.357, 17.636], [6.949, 0.921, 21.676], [3.449, 6.171, 21.674], [5.182, 8.109, 18.986], [8.66, 6.761, 17.635], [1.788, 4.348, 14.843], [1.476, 7.787, 12.758], [3.784, 4.679, 15.927], [1.686, 0.9, 17.699], [9.44, 5.908, 14.297], [4.289, 1.992, 13.128], [4.99, 2.472, 15.551], [6.335, 8.845, 12.602], [2.595, 0.502, 13.802], [4.51, 6.728, 15.03], [6.974, 5.63, 17.971], [9.027, 1.939, 14.062], [3.888, 9.305, 12.715], [7.572, 5.282, 14.513], [0.268, 3.534, 18.597]]}, "run_times": ["melt and quench of 2 cells with the learned potential PET-MAD, 64 runs (160 atoms): 1,933 to 5,438 s each on 4 vCPUs (AMD EPYC, Intel Xeon).", "r²SCAN relaxation, 127 runs (160 atoms): 93 to 488 s each on 16 vCPUs (AMD EPYC, Intel Xeon).", "HSE06 single point, 4 runs (160 atoms): 426 to 916 s each on 16 vCPUs (AMD EPYC, Intel Xeon)."]}